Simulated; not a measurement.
{"formula": "GdReB4", "space_group": "Pbam", "property": "Mössbauer parameters", "of": {"nucleus": "155Gd"}, "method": {"name": "r²SCAN", "program": "dft", "known_error": "In our tests its isomer shifts missed 17 measured ones by 0.02 mm/s on average, of a range of 0.7."}, "notes": ["The parameters are for atoms at rest. Velocities are for the γ ray of 86.5 keV. The coupling is eQVzz, for the ground level's tabulated quadrupole moment Q of +1270 mb (Stone, IAEA, INDC(NDS)-0833, 2021).", "The isomer shift is against a source in SmPd₃, from the density at the nucleus by a straight line that is fitted to the measured shifts of 17 sites. Thirteen of those sites are in closely related silicides, and none is in an oxide. In our tests on three metals, Vzz was 0.4 to 1.6 times the measured one.", "Spin–orbit coupling is left out, which can move the gradients at and beside Gd and Re. In our tests it moved some heavy elements' by next to nothing, and Bi's in Bi₂Se₃ by over half.", "The gradients are those of the magnetic state, whose order, uneven filling of the orbitals or slight distortion can give a site a gradient or an asymmetry that the structure's symmetry forbids.", "Where the asymmetry is near 1, the signs and Vzz's axis say little.", "The remaining notes are on the crystal's structure and ground state.", "r²SCAN can choose the wrong magnetic order in a metal."], "caution": "The crystal's structure or ground state is in some doubt; see the notes after the results.", "values": {"sites": {"Gd": {"isomer_shift_mm_per_s": 0.54, "quadrupole_coupling_mm_per_s": -3.02, "Vzz_1e21_V_per_m2": -6.85, "asymmetry": 0.84, "Vzz_axis": "at 43° to its shortest bond (to B)"}}}, "structure": {"cell": {"a": 5.99, "b": 11.589, "c": 3.626}, "sites": [["Gd", "4g", 0.1254, 0.1505, 0], ["Re", "4g", 0.1312, 0.4135, 0], ["B", "4h", 0.0235, 0.6912, 0.5], ["B", "4h", 0.1133, 0.5468, 0.5], ["B", "4h", 0.1381, 0.9683, 0.5], ["B", "4h", 0.2149, 0.8159, 0.5]], "relaxed_in": "r²SCAN", "starting_structure": "a calculated one from the Materials Project"}, "ground_state": {"method": "r²SCAN", "program": "dft", "energy_above_hull_meV_per_atom": 0, "magnetic_order": "antiferromagnetic", "kind_of_order_is_decided_in_this_method": false}, "notes_on_the_results": {"notes": ["No hyperfine field is given, since in our tests at Eu and Gd its contact part was 3 to 8 times the whole measured field.", "The remaining notes are on the crystal's structure and ground state.", "The magnetic order is undecided, since the lowest states are too close to rank with confidence."]}, "run_times": {"this_property": ["r²SCAN single point with electric field gradients, 2 runs (48 atoms, spin-polarised): 69 s (108 k-points) and 2.0 min (180 k-points) on 16 vCPUs (AMD EPYC)."]}}